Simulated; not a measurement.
{"subject": "A step of wet etching: the Si–N bond of Si(NH₂)₂(OH)–NHSiH₃, attacked in water by HO₂⁻, keeping its O–O bond, with 3 further water molecules", "context": "The cluster is a free molecule that stands for one site of silicon nitride, with no lattice to hold it. The etchant is met in the SC-1 clean. Clusters and etchants are crossed systematically, so this needn't be a workable etch, and one step's rate isn't a film's etch rate.", "cluster_smiles": "N[Si:1](N)(O)[NH:2][SiH3]", "etchant_smiles": "[O-:3]O", "numbered_atoms": "1 is the centre, 2 leaves it, and 3 or an atom like it attacks. Protons on N, O, S and halogens are free to move, so the names are of the starting forms.", "total_charge": -1, "method": {"search": "A learned potential (OrbMol-v2), with a correction for the solvent that we fitted to DFT, searched at random for the complexes, intermediates and saddles, with protons passing directly or by way of the other molecules. It kept only paths on which the named etchant breaks the named bond, though a water may bind the centre too, and which leave the cluster's other bonds whole. So an attack by another of the molecules, on another bond or on a capping group may be faster. Most of that search ran on a quicker network that we taught to copy the potential, which then refined the lowest. All structures are closed shells, so no path by way of radicals, or of the solid's own electrons and holes, was searched.", "structures_and_vibrations": "B3LYP-D4 in PySCF, in a C-PCM continuum of water with SMD's radii (but at least 2 Å for metals), then converged the lowest candidates, followed each saddle downhill to both its ends by relaxations in short steps, and gave the vibrations, by differences of its forces. Its basis is def2-SVP on H to F, and def2-TZVP on heavier atoms without the main groups' f functions, with diffuse functions on N, chalcogens and halogens. Every structure, vibration and energy here is from DFT or beyond. ", "energies": "Final energies are single points by PySCF, in the def2-TZVPD basis with density fitting, in SMD's continuum of water at 25 °C, with SMD18's radii for Br and I and at least 2 Å for each metal. Elements past Kr have def2's scalar-relativistic core potentials, and there is no other relativity, no spin–orbit coupling and no counterpoise correction. The second continuum is C-PCM, with 1.2 times the van der Waals radii (1.32 Å for H, and at least 2.4 Å for metals) and no surface tensions. The values in a vacuum are on the same structures. There most ions with two or more negative charges don't bind their last electrons, which only the basis holds in. CCSD(T) is a composite estimate of its basis limit in a vacuum, with ωB97M-V's solvation energy added: Hartree–Fock in quadruple zeta, MP2's correlation extrapolated from triple and quadruple zeta (both by PySCF), and Psi4's DLPNO-CCSD(T) less its local MP2 in triple zeta, with its normal cut-offs, but for a tight one on pairs and looser ones on triples. The bases are jun-cc-pV(n+d)Z for H, B to F and Al to Cl, cc-pwCVnZ for the d block, and aug-cc-pwCVnZ less its highest diffuse shell for the heavier p block, with core potentials from Cu on. The d block's outer cores and the heavier p block's d shells are correlated, and other cores are frozen. On 14 small reactions of ours, the local approximation was 0.014 eV (0.6% of their mean size) from canonical CCSD(T) on average, and at most 0.04 eV (3%), and bound every complex a little too weakly.", "charges_and_bond_orders": "Charges, Wiberg's bond orders (both in intrinsic atomic orbitals) and frontier levels are ωB97M-V's in SMD. Atoms are numbered by their lines in that point's own structure, and angles are in degrees.", "free_energies": "A free energy adds to each method's energy the zero-point and thermal terms of a rigid rotor and harmonic oscillator, with Grimme's free-rotor entropy for soft modes, at 1 mol/L. Each state is the lowest arrangement that was found for it, with no symmetry number or entropy of conformers, so values are for one bond. Changes of conformer and of hydrogen bonds, the moves of protons away from an intermediate's centre or within the reactants' and products' complexes, and a metal's uptake of water are all taken to be fast.", "barriers_and_rates": "The barrier is the largest rise in free energy along the path, from the separate reactants, their complex, or any intermediate that is reached before that rise's top. B3LYP-D4, with estimated thermal terms, judges which minima off the path are so reached. But where such a minimum seemed deep enough to raise the barrier, and its way in lay within about 30 kJ/mol of that top, ωB97M-V at 25 °C settles it for all methods. Every method's barrier is along the path that is lowest by ωB97M-V, which needn't be its own lowest. Rates are Eyring's, with no tunnelling or recrossing. The continuum is that of pure water at 25 °C at every temperature, which is a rough stand-in for a hot or concentrated bath, and its own entropy is counted in the energy. Bringing molecules together costs a gas's entropy here, so a barrier from the separate reactants probably grows too fast with temperature, by roughly 15 kJ/mol in 100 K, and these rates give no reliable activation energy."}, "known_errors": "These calculations missed their check against measurements, in every method. On 31 measured rates of molecules in water, ωB97M-V's barriers are 13 kJ/mol (17%) off on average, which is over a hundredfold in rate. It orders 49 of 53 clearly different pairs of molecules' rates rightly, but its differences are about as far off as the measured ones are large. Against 19 etch rates of Si, Ge and their compounds, each taken as one site's barrier, it's 27 kJ/mol (30%) off, and orders only 16 of 21 clear pairs rightly, so it doesn't predict selectivities. Its 22 activation energies are 30 kJ/mol (51%) too low on average. No molecule tested an oxidation, fluoride's attack on Si, or any bond of Si or Ge but Si–O, and nothing tested HfO₂, ZrO₂, a low-k film or any III–V compound but AlN. For Si–N bonds, ωB97M-V's barriers are 38 kJ/mol (40%) too low on average against six etch rates of silicon nitride, and they wrongly make it faster than silica in dilute HF. In our own tests, three new searches in place of the one, with an earlier and less thorough way of following them up, moved 102 barriers by 4 kJ/mol (6%) on average, 13 of them by over 10, and by at most 26. Converging and vibrating the structures again in a triple-zeta basis on every atom moved 21 smaller cases' barriers by 1.2 kJ/mol (1.4%) on average, and by at most 4. The forces leave out the grid's response. Adding it, on a finer grid, moved 34 structures' free energies by 0.3 kJ/mol on average (0.4% of a typical barrier), and by at most 3.", "separate_reactants": {"about": "The zero of every level is the cluster alone at 1 mol/L, and the etchant together with its waters at 1 mol/L, each in the continuum. The etchant's waters are arranged as in a further search, for forms with fewer hydrogen bonds, whose softer vibrations lower the free energy. ", "cluster": {"centre": "Si2", "centre's_charge": 1.8, "centre's_neighbours": [{"atoms": "Si2–N5", "group": "NH(Si), which leaves", "length_ang": 1.723, "bond_order": 0.75, "charge": -1.21, "hydrogen_bonds_accepted": 0}, {"atoms": "Si2–N1", "group": "NH₂", "length_ang": 1.705, "bond_order": 0.84, "charge": -1.05, "hydrogen_bonds_accepted": 0, "angle_from_the_leaving_atom": 107}, {"atoms": "Si2–N3", "group": "NH₂", "length_ang": 1.713, "bond_order": 0.81, "charge": -1.06, "hydrogen_bonds_accepted": 0, "angle_from_the_leaving_atom": 121}, {"atoms": "Si2–O4", "group": "OH", "length_ang": 1.667, "bond_order": 0.7, "charge": -0.92, "hydrogen_bonds_accepted": 0, "angle_from_the_leaving_atom": 100}], "highest_filled_eV": -9.376, "lowest_empty_eV": 0.776}, "etchant_with_its_waters": {"molecules": "HO₂⁻ + 3 H₂O", "highest_filled_eV": -8.871, "imaginary_modes_counted_as_real_per_cm": ["54i"]}}, "mechanism": "associative: the centre takes a new group, and the bond breaks afterwards", "lowest_path_found": [{"point": "the reactants' complex", "molecules": "Si₂H₈N₃O⁻ + H₂O₂ + 3 H₂O", "free_energy_at_25_C_kJ_per_mol": {"ωB97M-V": 13.9, "PBE0-D3(BJ)": 6.6, "r²SCAN-D4": 4.7, "LC-ωPBE-D3(BJ)": 15.3, "ωB97M-V in C-PCM": 13.2}, "energy_without_thermal_terms_by_ωB97M-V_kJ_per_mol": -63.1, "centre": "Si2", "centre's_charge": 1.76, "centre's_neighbours": [{"atoms": "Si2–N5", "group": "NH(Si), which leaves", "length_ang": 1.738, "bond_order": 0.73, "charge": -1.2, "hydrogen_bonds_accepted": 0}, {"atoms": "Si2–N1", "group": "NH₂", "length_ang": 1.724, "bond_order": 0.8, "charge": -1.06, "hydrogen_bonds_accepted": 0, "angle_from_the_leaving_atom": 106}, {"atoms": "Si2–N3", "group": "NH₂", "length_ang": 1.757, "bond_order": 0.7, "charge": -1.01, "hydrogen_bonds_accepted": 1, "angle_from_the_leaving_atom": 115}, {"atoms": "Si2–O4", "group": "O", "length_ang": 1.609, "bond_order": 0.88, "charge": -1.03, "hydrogen_bonds_accepted": 3, "angle_from_the_leaving_atom": 107}]}, {"point": "saddle 1", "what": "Between the two ends of its descents, Si2–O8 forms.", "unstable_mode_per_cm": "131i", "that_mode_mostly_changes": ["Si2–O8"], "free_energy_at_25_C_kJ_per_mol": {"ωB97M-V": 58.9, "PBE0-D3(BJ)": 58.1, "r²SCAN-D4": 47.5, "LC-ωPBE-D3(BJ)": 61.9, "ωB97M-V in C-PCM": 68.6}, "energy_without_thermal_terms_by_ωB97M-V_kJ_per_mol": -21.5, "centre": "Si2", "centre's_charge": 1.74, "centre's_neighbours": [{"atoms": "Si2–N5", "group": "NH(Si), which leaves", "length_ang": 1.728, "bond_order": 0.72, "charge": -1.2, "hydrogen_bonds_accepted": 0}, {"atoms": "Si2–N1", "group": "NH₂", "length_ang": 1.714, "bond_order": 0.81, "charge": -1.04, "hydrogen_bonds_accepted": 0, "angle_from_the_leaving_atom": 111}, {"atoms": "Si2–N3", "group": "NH₃", "length_ang": 1.933, "bond_order": 0.45, "charge": -0.77, "hydrogen_bonds_accepted": 0, "angle_from_the_leaving_atom": 98}, {"atoms": "Si2–O4", "group": "O", "length_ang": 1.588, "bond_order": 1.0, "charge": -1.1, "hydrogen_bonds_accepted": 2, "angle_from_the_leaving_atom": 118}, {"atoms": "Si2–O8", "group": "O(O)", "length_ang": 2.489, "bond_order": 0.16, "charge": -0.54, "hydrogen_bonds_accepted": 2, "angle_from_the_leaving_atom": 85}]}, {"point": "intermediate 1", "what": "an adduct", "molecules": "Si₂H₁₀N₃O₃⁻ + 3 H₂O", "free_energy_at_25_C_kJ_per_mol": {"ωB97M-V": 13.5, "PBE0-D3(BJ)": 9.9, "r²SCAN-D4": 2.4, "LC-ωPBE-D3(BJ)": 14.0, "ωB97M-V in C-PCM": 18.2}, "energy_without_thermal_terms_by_ωB97M-V_kJ_per_mol": -72.5, "centre": "Si2", "centre's_charge": 1.72, "centre's_neighbours": [{"atoms": "Si2–N5", "group": "NH(Si), which leaves", "length_ang": 1.748, "bond_order": 0.72, "charge": -1.18, "hydrogen_bonds_accepted": 0}, {"atoms": "Si2–N1", "group": "NH₂", "length_ang": 1.76, "bond_order": 0.72, "charge": -1.0, "hydrogen_bonds_accepted": 1, "angle_from_the_leaving_atom": 119}, {"atoms": "Si2–N3", "group": "NH₃", "length_ang": 2.06, "bond_order": 0.37, "charge": -0.76, "hydrogen_bonds_accepted": 0, "angle_from_the_leaving_atom": 89}, {"atoms": "Si2–O4", "group": "O", "length_ang": 1.628, "bond_order": 0.83, "charge": -1.04, "hydrogen_bonds_accepted": 3, "angle_from_the_leaving_atom": 119}, {"atoms": "Si2–O8", "group": "O(O)", "length_ang": 1.833, "bond_order": 0.49, "charge": -0.58, "hydrogen_bonds_accepted": 0, "angle_from_the_leaving_atom": 91}]}, {"point": "saddle 2", "what": "Between the two ends of its descents, H24 moves from O8 to N5.", "unstable_mode_per_cm": "844i", "that_mode_mostly_changes": ["O8–H24", "N5–H24"], "free_energy_at_25_C_kJ_per_mol": {"ωB97M-V": 44.9, "PBE0-D3(BJ)": 34.7, "r²SCAN-D4": 22.9, "LC-ωPBE-D3(BJ)": 41.7, "ωB97M-V in C-PCM": 51.6}, "energy_without_thermal_terms_by_ωB97M-V_kJ_per_mol": -31.5, "note": "By ωB97M-V, with the thermal terms, it lies under a neighbouring minimum, and so is no barrier from that side.", "centre": "Si2", "centre's_charge": 1.73, "centre's_neighbours": [{"atoms": "Si2–N5", "group": "NH₂(Si), which leaves", "length_ang": 1.914, "bond_order": 0.48, "charge": -1.05, "hydrogen_bonds_accepted": 0}, {"atoms": "Si2–N1", "group": "NH₂", "length_ang": 1.732, "bond_order": 0.8, "charge": -1.05, "hydrogen_bonds_accepted": 0, "angle_from_the_leaving_atom": 93}, {"atoms": "Si2–N3", "group": "NH₃", "length_ang": 2.034, "bond_order": 0.38, "charge": -0.76, "hydrogen_bonds_accepted": 0, "angle_from_the_leaving_atom": 169}, {"atoms": "Si2–O4", "group": "O", "length_ang": 1.613, "bond_order": 0.85, "charge": -1.07, "hydrogen_bonds_accepted": 2, "angle_from_the_leaving_atom": 96}, {"atoms": "Si2–O7", "group": "O(O)", "length_ang": 1.738, "bond_order": 0.62, "charge": -0.61, "hydrogen_bonds_accepted": 0, "angle_from_the_leaving_atom": 89}], "other_changing_bonds": [{"atoms": "N5–H24", "length_ang": 1.225, "bond_order": 0.48}, {"atoms": "O8–H24", "length_ang": 1.274, "bond_order": 0.37}]}, {"point": "intermediate 2", "what": "an adduct", "molecules": "Si₂H₁₀N₃O₃⁻ + 3 H₂O", "free_energy_at_25_C_kJ_per_mol": {"ωB97M-V": 47.3, "PBE0-D3(BJ)": 40.7, "r²SCAN-D4": 31.1, "LC-ωPBE-D3(BJ)": 45.4, "ωB97M-V in C-PCM": 58.0}, "energy_without_thermal_terms_by_ωB97M-V_kJ_per_mol": -34.0, "centre": "Si2", "centre's_charge": 1.73, "centre's_neighbours": [{"atoms": "Si2–N5", "group": "NH₂(Si), which leaves", "length_ang": 1.961, "bond_order": 0.43, "charge": -0.98, "hydrogen_bonds_accepted": 0}, {"atoms": "Si2–N1", "group": "NH₂", "length_ang": 1.731, "bond_order": 0.8, "charge": -1.05, "hydrogen_bonds_accepted": 0, "angle_from_the_leaving_atom": 92}, {"atoms": "Si2–N3", "group": "NH₃", "length_ang": 2.009, "bond_order": 0.4, "charge": -0.75, "hydrogen_bonds_accepted": 0, "angle_from_the_leaving_atom": 172}, {"atoms": "Si2–O4", "group": "O", "length_ang": 1.613, "bond_order": 0.84, "charge": -1.07, "hydrogen_bonds_accepted": 2, "angle_from_the_leaving_atom": 93}, {"atoms": "Si2–O8", "group": "O(O)", "length_ang": 1.715, "bond_order": 0.66, "charge": -0.63, "hydrogen_bonds_accepted": 0, "angle_from_the_leaving_atom": 90}], "imaginary_modes_counted_as_real_per_cm": ["17i"]}, {"point": "saddle 3", "what": "Between the two ends of its descents, Si2–N5 breaks.", "unstable_mode_per_cm": "141i", "that_mode_mostly_changes": ["Si2–N5"], "free_energy_at_25_C_kJ_per_mol": {"ωB97M-V": 57.1, "PBE0-D3(BJ)": 58.5, "r²SCAN-D4": 45.0, "LC-ωPBE-D3(BJ)": 63.6, "ωB97M-V in C-PCM": 71.9}, "energy_without_thermal_terms_by_ωB97M-V_kJ_per_mol": -21.9, "centre": "Si2", "centre's_charge": 1.76, "centre's_neighbours": [{"atoms": "Si2–N5", "group": "NH₂(Si), which leaves", "length_ang": 2.4, "bond_order": 0.21, "charge": -0.97, "hydrogen_bonds_accepted": 0}, {"atoms": "Si2–N1", "group": "NH₂", "length_ang": 1.715, "bond_order": 0.82, "charge": -1.04, "hydrogen_bonds_accepted": 0, "angle_from_the_leaving_atom": 84}, {"atoms": "Si2–N3", "group": "NH₃", "length_ang": 1.919, "bond_order": 0.47, "charge": -0.77, "hydrogen_bonds_accepted": 0, "angle_from_the_leaving_atom": 172}, {"atoms": "Si2–O4", "group": "O", "length_ang": 1.589, "bond_order": 0.96, "charge": -1.1, "hydrogen_bonds_accepted": 2, "angle_from_the_leaving_atom": 88}, {"atoms": "Si2–O8", "group": "O(O)", "length_ang": 1.69, "bond_order": 0.65, "charge": -0.64, "hydrogen_bonds_accepted": 0, "angle_from_the_leaving_atom": 81}]}, {"point": "the products' complex", "molecules": "SiH₅N₂O₃⁻ + SiH₅N + 3 H₂O", "free_energy_at_25_C_kJ_per_mol": {"ωB97M-V": 4.5, "PBE0-D3(BJ)": 2.2, "r²SCAN-D4": -6.5, "LC-ωPBE-D3(BJ)": 10.5, "ωB97M-V in C-PCM": 3.7}, "energy_without_thermal_terms_by_ωB97M-V_kJ_per_mol": -74.7, "centre": "Si2", "centre's_charge": 1.78, "centre's_neighbours": [{"atoms": "Si2–N5", "group": "NH₂(Si), which leaves", "length_ang": 3.633, "bond_order": 0, "charge": -1.02, "hydrogen_bonds_accepted": 1}, {"atoms": "Si2–N1", "group": "NH₂", "length_ang": 1.733, "bond_order": 0.75, "charge": -1.03, "hydrogen_bonds_accepted": 1}, {"atoms": "Si2–N3", "group": "NH₂", "length_ang": 1.709, "bond_order": 0.79, "charge": -1.06, "hydrogen_bonds_accepted": 0}, {"atoms": "Si2–O4", "group": "O", "length_ang": 1.593, "bond_order": 0.94, "charge": -1.07, "hydrogen_bonds_accepted": 3}, {"atoms": "Si2–O7", "group": "O(O)", "length_ang": 1.721, "bond_order": 0.61, "charge": -0.57, "hydrogen_bonds_accepted": 0}]}], "barrier": {"at_25_C_kJ_per_mol": {"ωB97M-V": 58.9, "PBE0-D3(BJ)": 58.5, "r²SCAN-D4": 47.5, "LC-ωPBE-D3(BJ)": 63.6, "ωB97M-V in C-PCM": 71.9}, "range_over_the_methods_kJ_per_mol": 24.4, "that_range_as_percent_of_ωB97M-V's_barrier": 41, "by_ωB97M-V_it_runs": "from the separate reactants to saddle 1", "its_parts_by_ωB97M-V_kJ_per_mol": {"energy_in_a_vacuum": 24.5, "the_continuum": -45.9, "zero_point_energy": 19.2, "thermal_enthalpy": -6.0, "minus_T_times_entropy": 67.1}, "the_same_rise_by_the_structures'_B3LYP-D4_kJ_per_mol": 57.9}, "rates": [{"celsius": 25, "barrier_by_ωB97M-V_kJ_per_mol": 58.9, "log10_of_the_rate_per_second_with_1_mol_per_L_of_etchant": {"ωB97M-V": 2.5, "PBE0-D3(BJ)": 2.6, "r²SCAN-D4": 4.5, "LC-ωPBE-D3(BJ)": 1.6, "ωB97M-V in C-PCM": 0.2}, "log10_of_the_dilute_rate_constant_from_the_separate_reactants_by_ωB97M-V_L_per_mol_s": 2.5}, {"celsius": 80, "barrier_by_ωB97M-V_kJ_per_mol": 71.0, "log10_of_the_rate_per_second_with_1_mol_per_L_of_etchant": {"ωB97M-V": 2.4, "PBE0-D3(BJ)": 2.5, "r²SCAN-D4": 4.1, "LC-ωPBE-D3(BJ)": 1.7, "ωB97M-V in C-PCM": 0.5}}], "another_path": {"mechanism": "associative: the centre takes a new group, and the bond breaks afterwards", "points": ["the reactants' complex", {"point": "saddle 4", "what": "Between the two ends of its descents, Si2–O7 forms.", "unstable_mode_per_cm": "118i", "that_mode_mostly_changes": ["Si2–O7"], "free_energy_at_25_C_kJ_per_mol": {"ωB97M-V": 46.5, "PBE0-D3(BJ)": 49.1, "r²SCAN-D4": 42.1, "LC-ωPBE-D3(BJ)": 52.4, "ωB97M-V in C-PCM": 46.6}, "energy_without_thermal_terms_by_ωB97M-V_kJ_per_mol": -31.1, "centre": "Si2", "centre's_charge": 1.75, "centre's_neighbours": [{"atoms": "Si2–N5", "group": "NH(Si), which leaves", "length_ang": 1.759, "bond_order": 0.69, "charge": -1.2, "hydrogen_bonds_accepted": 0}, {"atoms": "Si2–N1", "group": "NH₂", "length_ang": 1.741, "bond_order": 0.75, "charge": -1.01, "hydrogen_bonds_accepted": 1, "angle_from_the_leaving_atom": 103}, {"atoms": "Si2–N3", "group": "NH₂", "length_ang": 1.745, "bond_order": 0.75, "charge": -1.03, "hydrogen_bonds_accepted": 1, "angle_from_the_leaving_atom": 103}, {"atoms": "Si2–O4", "group": "OH", "length_ang": 1.675, "bond_order": 0.7, "charge": -0.91, "hydrogen_bonds_accepted": 0, "angle_from_the_leaving_atom": 94}, {"atoms": "Si2–O7", "group": "O(O)", "length_ang": 2.293, "bond_order": 0.22, "charge": -0.53, "hydrogen_bonds_accepted": 2, "angle_from_the_leaving_atom": 176}]}, {"point": "intermediate 3", "what": "an adduct", "molecules": "Si₂H₁₀N₃O₃⁻ + 3 H₂O", "free_energy_at_25_C_kJ_per_mol": {"ωB97M-V": 34.3, "PBE0-D3(BJ)": 34.4, "r²SCAN-D4": 29.4, "LC-ωPBE-D3(BJ)": 39.1, "ωB97M-V in C-PCM": 34.2}, "energy_without_thermal_terms_by_ωB97M-V_kJ_per_mol": -55.1, "centre": "Si2", "centre's_charge": 1.73, "centre's_neighbours": [{"atoms": "Si2–N5", "group": "NH(Si), which leaves", "length_ang": 1.766, "bond_order": 0.7, "charge": -1.18, "hydrogen_bonds_accepted": 0}, {"atoms": "Si2–N1", "group": "NH₂", "length_ang": 1.77, "bond_order": 0.71, "charge": -0.99, "hydrogen_bonds_accepted": 1, "angle_from_the_leaving_atom": 118}, {"atoms": "Si2–N3", "group": "NH₂", "length_ang": 1.764, "bond_order": 0.73, "charge": -1.0, "hydrogen_bonds_accepted": 1, "angle_from_the_leaving_atom": 121}, {"atoms": "Si2–O4", "group": "OH", "length_ang": 1.784, "bond_order": 0.53, "charge": -0.9, "hydrogen_bonds_accepted": 1, "angle_from_the_leaving_atom": 93}, {"atoms": "Si2–O7", "group": "O(O)", "length_ang": 1.857, "bond_order": 0.47, "charge": -0.59, "hydrogen_bonds_accepted": 0, "angle_from_the_leaving_atom": 90}]}, {"point": "saddle 5", "what": "Between the two ends of its descents, H17 moves from O8 to N5.", "unstable_mode_per_cm": "928i", "that_mode_mostly_changes": ["N5–H17", "O8–H17"], "free_energy_at_25_C_kJ_per_mol": {"ωB97M-V": 60.2, "PBE0-D3(BJ)": 51.0, "r²SCAN-D4": 41.3, "LC-ωPBE-D3(BJ)": 59.8, "ωB97M-V in C-PCM": 63.5}, "energy_without_thermal_terms_by_ωB97M-V_kJ_per_mol": -20.9, "centre": "Si2", "centre's_charge": 1.73, "centre's_neighbours": [{"atoms": "Si2–N5", "group": "NH(Si), which leaves", "length_ang": 1.971, "bond_order": 0.46, "charge": -1.07, "hydrogen_bonds_accepted": 1}, {"atoms": "Si2–N1", "group": "NH₂", "length_ang": 1.753, "bond_order": 0.74, "charge": -1.0, "hydrogen_bonds_accepted": 1, "angle_from_the_leaving_atom": 89}, {"atoms": "Si2–N3", "group": "NH₂", "length_ang": 1.759, "bond_order": 0.73, "charge": -1.01, "hydrogen_bonds_accepted": 1, "angle_from_the_leaving_atom": 92}, {"atoms": "Si2–O4", "group": "OH", "length_ang": 1.749, "bond_order": 0.59, "charge": -0.96, "hydrogen_bonds_accepted": 0, "angle_from_the_leaving_atom": 171}, {"atoms": "Si2–O7", "group": "O(O)", "length_ang": 1.748, "bond_order": 0.62, "charge": -0.59, "hydrogen_bonds_accepted": 0, "angle_from_the_leaving_atom": 87}], "other_changing_bonds": [{"atoms": "N5–H17", "length_ang": 1.279, "bond_order": 0.42}, {"atoms": "O8–H17", "length_ang": 1.208, "bond_order": 0.42}]}, {"point": "intermediate 4", "what": "an adduct", "molecules": "Si₂H₁₀N₃O₃⁻ + 3 H₂O", "free_energy_at_25_C_kJ_per_mol": {"ωB97M-V": 59.7, "PBE0-D3(BJ)": 55.0, "r²SCAN-D4": 47.1, "LC-ωPBE-D3(BJ)": 61.5, "ωB97M-V in C-PCM": 67.6}, "energy_without_thermal_terms_by_ωB97M-V_kJ_per_mol": -29.8, "centre": "Si2", "centre's_charge": 1.74, "centre's_neighbours": [{"atoms": "Si2–N5", "group": "NH₂(Si), which leaves", "length_ang": 2.112, "bond_order": 0.35, "charge": -0.97, "hydrogen_bonds_accepted": 0}, {"atoms": "Si2–N1", "group": "NH₂", "length_ang": 1.749, "bond_order": 0.75, "charge": -1.01, "hydrogen_bonds_accepted": 1, "angle_from_the_leaving_atom": 85}, {"atoms": "Si2–N3", "group": "NH₂", "length_ang": 1.745, "bond_order": 0.75, "charge": -1.02, "hydrogen_bonds_accepted": 1, "angle_from_the_leaving_atom": 90}, {"atoms": "Si2–O4", "group": "OH", "length_ang": 1.728, "bond_order": 0.61, "charge": -0.95, "hydrogen_bonds_accepted": 0, "angle_from_the_leaving_atom": 173}, {"atoms": "Si2–O7", "group": "O(O)", "length_ang": 1.714, "bond_order": 0.67, "charge": -0.62, "hydrogen_bonds_accepted": 0, "angle_from_the_leaving_atom": 86}]}, {"point": "saddle 6", "what": "Between the two ends of its descents, Si2–N5 breaks.", "unstable_mode_per_cm": "136i", "that_mode_mostly_changes": ["Si2–N5"], "free_energy_at_25_C_kJ_per_mol": {"ωB97M-V": 51.2, "PBE0-D3(BJ)": 53.3, "r²SCAN-D4": 44.4, "LC-ωPBE-D3(BJ)": 57.2, "ωB97M-V in C-PCM": 56.9}, "energy_without_thermal_terms_by_ωB97M-V_kJ_per_mol": -25.1, "note": "By ωB97M-V, with the thermal terms, it lies under a neighbouring minimum, and so is no barrier from that side.", "centre": "Si2", "centre's_charge": 1.78, "centre's_neighbours": [{"atoms": "Si2–N5", "group": "NH₂(Si), which leaves", "length_ang": 2.472, "bond_order": 0.18, "charge": -0.98, "hydrogen_bonds_accepted": 0}, {"atoms": "Si2–N1", "group": "NH₂", "length_ang": 1.748, "bond_order": 0.73, "charge": -1.0, "hydrogen_bonds_accepted": 1, "angle_from_the_leaving_atom": 81}, {"atoms": "Si2–N3", "group": "NH₂", "length_ang": 1.711, "bond_order": 0.82, "charge": -1.04, "hydrogen_bonds_accepted": 0, "angle_from_the_leaving_atom": 83}, {"atoms": "Si2–O4", "group": "OH", "length_ang": 1.661, "bond_order": 0.72, "charge": -0.94, "hydrogen_bonds_accepted": 0, "angle_from_the_leaving_atom": 80}, {"atoms": "Si2–O8", "group": "O(O)", "length_ang": 1.72, "bond_order": 0.64, "charge": -0.64, "hydrogen_bonds_accepted": 0, "angle_from_the_leaving_atom": 178}]}, "the products' complex"], "barrier_at_25_C_kJ_per_mol": {"ωB97M-V": 60.2, "PBE0-D3(BJ)": 55.0, "r²SCAN-D4": 47.1, "LC-ωPBE-D3(BJ)": 61.5, "ωB97M-V in C-PCM": 67.6}}, "net_reaction": {"about": "That bond's reaction with the neutral reagent, between separate molecules in the continuum with no explicit water, each at 1 mol/L but for water, which is pure. Against eight measured equilibria, ωB97M-V's net reactions are 28 kJ/mol (109%) too favourable for the four in which HF replaces a borate's OH, and 6 (47%) off on average for the rest.", "smiles": "N[Si](N)(O)N[SiH3] + OO >> N[SiH3] + N[Si](N)(O)OO", "free_energy_at_25_C_kJ_per_mol": {"ωB97M-V": -21.6, "PBE0-D3(BJ)": -17.9, "r²SCAN-D4": -26.3, "LC-ωPBE-D3(BJ)": -16.4, "CCSD(T)": -20.5, "ωB97M-V in C-PCM": -24.4}, "energy_without_thermal_terms_by_ωB97M-V_kJ_per_mol": -16.7}, "other_saddles_or_held_points": {"about": "These are the structures' own B3LYP-D4 energies, with no thermal terms, above the reactants' complex. None is on the paths above.", "list": [{"between": ["the products' complex", "an adduct"], "is_a_saddle": true, "energy_kJ_per_mol": 49.2, "changing_bonds_ang": ["Si–N 2.40"]}, {"between": ["intermediate 3", "an adduct"], "is_a_saddle": true, "energy_kJ_per_mol": 76.8, "changing_bonds_ang": ["N–H 1.22", "O–H 1.31"]}]}, "starts_in_the_search": 9098, "series": ["Si–NHSiH₃, with NH₂ or OH on the centre, in which what changes is the number of OH groups on the centre", "Si(NH₂)₂(OH)–NHSiH₃ with each etchant"], "structures_ang": {"the separate cluster": ["N -0.468 0.579 2.081", "Si -0.015 0.574 0.437", "N 1.290 1.677 0.331", "O -1.118 1.071 -0.710", "N 0.180 -1.072 -0.034", "Si -0.251 -1.839 -1.521", "H -0.494 1.441 2.620", "H -1.112 -0.114 2.453", "H 1.650 1.953 -0.581", "H 2.042 1.643 1.017", "H -1.260 2.024 -0.802", "H 0.674 -1.667 0.631", "H -1.722 -1.955 -1.709", "H 0.326 -3.207 -1.509", "H 0.279 -1.109 -2.703"], "the reactants' complex": ["N -1.386 0.195 1.947", "Si -0.263 -0.453 0.810", "N -1.284 -1.481 -0.183", "O 0.537 0.538 -0.174", "N 0.928 -1.301 1.749", "Si 2.622 -1.392 1.449", "O -0.838 2.301 -1.481", "O -1.275 1.605 -2.672", "O -3.118 -0.007 -1.594", "O 1.002 -0.215 -2.696", "O 1.988 2.514 0.827", "H -1.032 0.718 2.745", "H -2.246 0.621 1.605", "H -1.787 -2.212 0.323", "H -0.801 -1.925 -0.967", "H -0.298 1.595 -0.972", "H 0.584 -1.887 2.510", "H 2.935 -1.791 0.050", "H 3.203 -2.407 2.367", "H 3.332 -0.105 1.688", "H -2.021 1.035 -2.326", "H -2.487 -0.551 -1.024", "H -3.684 0.468 -0.966", "H 0.935 -0.018 -1.721", "H 0.255 0.312 -3.039", "H 1.456 1.742 0.468", "H 2.741 2.101 1.276"], "saddle 1": ["N 1.902 -0.438 0.677", "Si 0.213 -0.649 0.878", "N 0.342 -0.894 2.791", "O -0.639 -1.940 0.518", "N -0.600 0.876 0.886", "Si 0.145 2.426 0.790", "O 0.042 -1.792 -1.995", "O 0.241 -0.396 -1.598", "O -3.125 -1.266 -0.300", "O -2.060 0.632 -2.106", "O 2.557 0.263 -2.567", "H 1.638 0.019 -2.208", "H 2.302 -0.398 -0.255", "H -0.596 -0.972 3.197", "H 0.806 -0.116 3.272", "H -1.584 0.847 0.620", "H 2.562 -0.818 1.352", "H -0.921 3.459 0.865", "H 0.913 2.662 -0.465", "H 1.091 2.635 1.917", "H -2.233 0.466 -3.044", "H -2.233 -1.557 0.039", "H -2.889 -0.593 -0.975", "H 2.686 1.184 -2.300", "H -1.125 0.247 -1.928", "H -0.279 -2.134 -1.110", "H 0.842 -1.751 3.051"], "intermediate 1": ["N 2.024 -0.251 0.022", "Si 0.347 0.219 -0.234", "N 0.218 0.432 1.810", "O -0.855 -0.879 -0.178", "N -0.049 1.913 -0.403", "Si 0.005 2.786 -1.885", "O -0.558 -0.603 -2.660", "O 0.590 0.056 -2.044", "O -0.768 -2.968 1.347", "O -3.138 0.081 0.710", "O 2.031 -2.867 1.121", "H 2.061 -1.962 0.709", "H 2.597 -0.285 -0.819", "H -0.734 0.690 2.081", "H 0.847 1.125 2.226", "H -0.253 2.470 0.425", "H 2.544 0.242 0.748", "H -0.966 2.334 -2.915", "H 1.347 2.839 -2.527", "H -0.357 4.196 -1.553", "H -2.260 -0.272 0.358", "H -1.175 -3.690 0.847", "H -0.820 -2.155 0.735", "H 1.068 -3.022 1.244", "H -3.186 0.987 0.373", "H -0.976 -0.953 -1.811", "H 0.414 -0.462 2.270"], "saddle 2": ["N -0.682 2.098 -1.400", "Si 0.057 0.820 -0.494", "N 0.697 2.230 0.825", "O -0.697 -0.015 0.661", "N -0.214 -0.472 -1.880", "Si -1.307 -1.792 -1.513", "O 1.774 0.585 -0.635", "O 2.176 -0.538 -1.489", "O -2.173 1.233 2.400", "O 2.583 -2.385 0.443", "O 0.600 -1.572 2.246", "H -1.320 1.896 -2.164", "H -0.863 3.019 -1.011", "H 1.286 2.963 0.420", "H 1.238 1.790 1.572", "H 2.454 -1.727 -0.292", "H -0.384 -0.071 -2.807", "H -0.714 -2.698 -0.507", "H -2.653 -1.342 -1.088", "H -1.491 -2.574 -2.769", "H 1.896 -2.140 1.105", "H -1.641 1.265 3.208", "H -1.586 0.752 1.724", "H 0.979 -0.751 -1.872", "H 0.001 -2.309 2.432", "H 0.081 -0.959 1.611", "H -0.098 2.692 1.276"], "intermediate 2": ["N 2.040 1.470 -0.173", "Si 0.847 0.227 -0.334", "N 2.243 -1.114 0.203", "O -0.152 -0.200 0.858", "N -0.443 1.483 -1.109", "Si -1.829 1.800 -0.044", "O -0.262 -0.451 -2.740", "O 0.810 -0.715 -1.765", "O 0.602 0.134 3.322", "O -1.403 -2.447 0.793", "O -2.064 -2.210 -1.942", "H 2.924 1.328 0.308", "H 1.799 2.456 -0.204", "H 2.576 -0.934 1.155", "H 3.066 -1.145 -0.405", "H -0.033 2.341 -1.491", "H -0.679 0.866 -1.959", "H -2.712 0.622 0.032", "H -1.402 2.299 1.278", "H -2.603 2.897 -0.694", "H -0.907 -1.554 0.833", "H 0.866 1.062 3.399", "H 0.319 0.026 2.353", "H -2.182 -2.330 1.356", "H -1.878 -2.322 -0.984", "H -1.382 -1.535 -2.255", "H 1.840 -2.054 0.208"], "saddle 3": ["N -2.291 0.781 0.736", "Si -0.980 0.002 -0.048", "N -2.080 -1.207 -1.054", "O -0.027 -1.059 0.652", "N 0.335 1.726 0.981", "Si 0.338 1.856 2.732", "O -0.024 -0.201 -2.481", "O -0.421 0.779 -1.440", "O 2.514 -0.207 -2.301", "O 2.568 -0.473 0.478", "O 0.447 -3.374 -0.498", "H 0.109 2.602 0.500", "H -2.216 1.660 1.236", "H -2.995 -0.847 -1.339", "H -1.515 -1.343 -1.911", "H 1.237 1.407 0.613", "H -3.253 0.590 0.467", "H 0.536 0.508 3.306", "H -0.976 2.405 3.140", "H 1.407 2.755 3.242", "H 2.656 -0.355 -0.495", "H 1.478 -0.186 -2.388", "H 2.818 0.651 -2.629", "H 0.257 -2.480 -0.071", "H 1.603 -0.717 0.587", "H 0.699 -3.156 -1.407", "H -2.225 -2.116 -0.607"], "the products' complex": ["N -1.483 1.073 -1.243", "Si -1.242 0.479 0.368", "N -1.833 -1.125 0.355", "O 0.249 0.757 0.855", "N 1.671 -1.525 -0.467", "Si 1.053 -3.134 -0.295", "O -2.342 1.175 1.493", "O -2.033 2.577 1.749", "O 0.650 -0.151 -2.773", "O 0.273 2.057 3.095", "O 1.851 1.969 -0.909", "H -2.419 0.975 -1.638", "H -1.150 2.019 -1.427", "H -1.764 -1.737 1.163", "H 2.686 -1.431 -0.413", "H 1.660 1.444 -1.706", "H 1.233 -0.774 0.087", "H 2.112 -4.064 -0.761", "H 0.681 -3.503 1.099", "H -0.153 -3.327 -1.138", "H -1.918 -1.651 -0.510", "H 1.063 -0.707 -2.066", "H -0.148 0.226 -2.326", "H 0.903 2.790 3.032", "H 0.388 1.525 2.237", "H -1.249 2.515 2.360", "H 1.261 1.546 -0.221"], "saddle 4": ["N -0.060 1.410 0.544", "Si -0.142 0.287 -0.784", "N -1.709 -0.112 -1.439", "O 1.003 -0.936 -0.796", "N 0.611 1.191 -2.093", "Si 2.175 0.990 -2.766", "O -0.986 -0.993 0.920", "O -1.549 -2.196 0.312", "O 0.715 -1.826 2.744", "O 2.085 0.603 2.241", "O -3.090 0.165 1.992", "H 0.094 2.381 0.278", "H -0.781 1.366 1.262", "H -1.867 0.137 -2.413", "H -2.530 0.133 -0.887", "H 0.881 -1.572 -0.078", "H 0.080 1.980 -2.458", "H 2.414 2.105 -3.725", "H 3.267 1.026 -1.754", "H 2.351 -0.283 -3.520", "H -1.792 -1.827 -0.573", "H 1.160 -2.603 2.375", "H 0.047 -1.547 2.040", "H 1.733 -0.278 2.496", "H 1.390 0.939 1.616", "H -2.281 -0.296 1.606", "H -3.219 -0.244 2.860"], "intermediate 3": ["N 1.123 -0.517 -0.568", "Si -0.413 -0.441 0.308", "N -0.609 0.612 1.709", "O -0.952 0.811 -0.844", "N -1.691 -1.567 -0.159", "Si -2.597 -1.550 -1.619", "O 0.219 -1.664 1.554", "O 0.609 -2.928 0.951", "O 2.876 1.502 -0.039", "O 0.739 2.921 -1.283", "O 1.768 1.908 2.499", "H 1.041 -0.341 -1.569", "H 1.631 -1.391 -0.441", "H 0.925 1.456 2.220", "H -1.261 1.387 1.596", "H -0.140 -3.119 0.350", "H -2.006 -2.231 0.547", "H -3.568 -0.425 -1.743", "H -3.390 -2.809 -1.687", "H -1.723 -1.494 -2.820", "H -1.818 1.187 -0.637", "H 3.751 1.243 -0.365", "H 2.267 0.707 -0.208", "H 2.325 1.833 1.696", "H 0.112 2.167 -1.134", "H 1.582 2.588 -0.916", "H -0.799 0.153 2.599"], "saddle 5": ["N 1.042 1.901 0.454", "Si 0.592 0.663 -0.703", "N -0.494 0.880 -2.070", "O 2.061 0.960 -1.605", "N -0.897 0.151 0.483", "Si -2.605 0.444 0.294", "O 1.158 -0.982 -0.535", "O 0.191 -1.946 -0.009", "O 1.436 -2.190 2.356", "O 2.252 0.501 2.649", "O -1.010 -1.918 -2.563", "H 0.302 2.383 0.962", "H 1.743 2.574 0.150", "H -1.408 1.309 -1.934", "H -0.068 1.313 -2.888", "H -0.646 -2.181 -1.690", "H -0.567 -1.079 0.353", "H -3.172 -0.513 -0.686", "H -3.285 0.267 1.602", "H -2.889 1.820 -0.195", "H 2.248 0.287 -2.273", "H -0.616 0.373 1.443", "H 0.779 -2.449 3.019", "H 1.851 0.977 1.878", "H 1.955 -0.431 2.551", "H -0.891 -0.935 -2.536", "H 0.937 -2.177 1.491"], "intermediate 4": ["N 0.976 1.900 0.381", "Si 0.656 0.638 -0.788", "N -0.494 0.744 -2.096", "O 2.059 1.056 -1.705", "N -0.898 0.065 0.523", "Si -2.578 0.609 0.491", "O 1.288 -0.935 -0.535", "O 0.419 -2.050 -0.137", "O 1.262 -2.142 2.324", "O 2.120 0.516 2.641", "O -0.800 -2.131 -2.519", "H 0.200 2.344 0.867", "H 1.639 2.614 0.085", "H -1.484 0.928 -1.960", "H -0.172 1.252 -2.918", "H -0.366 -2.266 -1.630", "H -0.765 -0.971 0.372", "H -3.176 0.181 -0.793", "H -3.338 0.023 1.620", "H -2.592 2.086 0.595", "H 2.338 0.368 -2.324", "H -0.501 0.226 1.455", "H 0.496 -2.329 2.886", "H 1.763 0.997 1.854", "H 1.807 -0.411 2.530", "H -0.761 -1.150 -2.591", "H 0.903 -2.163 1.373"], "saddle 6": ["N -0.740 -1.567 0.819", "Si -0.677 0.086 0.254", "N -2.120 0.799 -0.324", "O 0.801 0.545 -0.350", "N -0.711 -1.073 -1.928", "Si -0.069 -0.102 -3.248", "O 0.689 1.592 1.990", "O -0.589 0.883 1.776", "O 0.036 3.978 1.155", "O 1.896 -2.396 1.088", "O 2.246 -0.307 3.021", "H -0.111 3.866 0.204", "H -1.068 -1.638 1.783", "H -2.426 1.685 0.069", "H -2.563 0.600 -1.214", "H 1.181 1.089 0.391", "H -0.142 -1.906 -1.754", "H -0.526 -0.617 -4.567", "H -0.545 1.292 -3.116", "H 1.407 -0.166 -3.200", "H -1.252 -2.248 0.260", "H 0.302 3.057 1.484", "H -1.668 -1.404 -2.083", "H 1.881 -3.268 1.510", "H 0.932 -2.153 0.960", "H 1.660 0.416 2.646", "H 2.177 -1.041 2.376"]}, "run_times": ["search by a learned potential (OrbMol-v2) plus a model of solvation (27 atoms): 530 s on 32 vCPUs (AMD EPYC).", "convergence of saddles, with the descents to their ends, by B3LYP-D4 in C-PCM water, in PySCF, 9 runs (27 atoms): 468 to 686 s each on 8 vCPUs (AMD EPYC).", "relaxation of the lowest candidates by B3LYP-D4 in C-PCM water, in PySCF, 7 runs (27 atoms): 70 to 613 s each on 8 vCPUs (AMD EPYC, Intel Xeon).", "vibrations by B3LYP-D4 in C-PCM water, in PySCF, 13 runs (15 to 27 atoms): 123 to 1,459 s each on 16 vCPUs (AMD EPYC, Intel Xeon).", "def2-TZVPD single points in PySCF, in four functionals in SMD water, and in ωB97M-V also in C-PCM and a vacuum, 20 runs (4 to 27 atoms): 22 to 1,198 s each on 4 vCPUs (AMD EPYC, Intel Xeon).", "search by a learned potential (OrbMol-v2) plus a model of solvation, 3 runs (12 to 15 atoms): 49 to 329 s each on 16 vCPUs (AMD EPYC).", "relaxation of the lowest candidates by B3LYP-D4 in C-PCM water, in PySCF, 5 runs (4 to 15 atoms): 19 to 186 s each on 4 vCPUs (AMD EPYC).", "vibrations by B3LYP-D4 in C-PCM water, in PySCF, 4 runs (4 to 12 atoms): 13 to 200 s each on 4 vCPUs (AMD EPYC).", "search by a learned potential (OrbMol-v2) plus a model of solvation, 2 runs (4 to 7 atoms): 22 to 60 s each on 4 vCPUs (AMD EPYC)."]}